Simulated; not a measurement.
{"formula": "BaCl2", "space_group": "Fm-3m", "property": "Bader charges", "method": {"name": "r²SCAN+rVV10, with Bader's analysis of the density", "program": "our DFT code", "known_error": "In our tests on over 100 crystals, our DFT code's and VASP's mean charges of an element differed by 0.01 e in the median, and by about 0.3 e at most, in perchlorates, where our DFT code's match a calculation with all the electrons."}, "notes": ["A Bader charge is not an oxidation state: in a salt it's usually smaller, and in an alloy it also counts how the atoms share the space.", "Our own script averages the atoms' charges, and gives any maximum of the density on a bond between two like atoms of a non-metal or metalloid to those atoms.", "The remaining notes are on the crystal's structure and ground state.", "A real form can lie above another if it is made at high pressure or temperature. DFT can also misrank two forms, as r²SCAN puts rutile above anatase, and hcp Co above bcc.", "The gap of a halide in r²SCAN+rVV10 is typically 25 to 35% too narrow, by our tests."], "structure": {"cell": {"a": 7.291}, "sites": [["Ba", "4a", 0, 0, 0], ["Cl", "8c", 0.25, 0.25, 0.25]], "relaxed_in": "r²SCAN+rVV10", "starting_structure": "a measured one from the Crystallography Open Database"}, "values": {"mean_charges_e": {"Ba": 1.63, "Cl": -0.81}, "mean_basin_volumes_Å3": {"Ba": 26.5, "Cl": 33.1}}, "ground_state": {"method": "r²SCAN+rVV10", "program": "our DFT code", "energy_above_hull_meV_per_atom": 15, "magnetic_order": "none"}, "notes_on_the_results": {"notes": ["The basins leave out 4% of the cell, where the density is under 0.001 electrons per bohr³.", "The remaining notes are on the crystal's structure and ground state.", "The crystal lies 15 meV per atom above another structure of this formula, a measured one (COD 1528836) in space group Pnma."]}, "run_times": {"this_property": ["Our DFT code, r²SCAN+rVV10 single point with Bader charges (3 atoms, 7×7×7 k-mesh): 5 s on 4 vCPUs (AMD EPYC)."]}}